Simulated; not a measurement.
{"formula": "Ti2Si3", "space_group": "Fmmm", "property": "Bader charges", "method": {"name": "r²SCAN, with Bader's analysis of the density", "program": "our DFT code", "known_error": "In our tests on over 100 crystals, our DFT code's and VASP's mean charges of an element differed by 0.01 e in the median, and by about 0.3 e at most, in perchlorates, where our DFT code's match a calculation with all the electrons."}, "notes": ["Sites are numbered by element in the order of the structure's list, and are given only where an element's atoms differ by 0.05 e or more.", "A Bader charge is not an oxidation state: in a salt it's usually smaller, and in an alloy it also counts how the atoms share the space.", "Our own script averages the atoms' charges, and gives any maximum of the density on a bond between two like atoms of a non-metal or metalloid to those atoms.", "Electrons between the atoms, as in an electride, count as an atom's unless the density has a maximum there."], "values": {"mean_charges_e": {"Ti": 1.3, "Si": -0.87}, "charges_of_unlike_sites_e": {"Ti1": 1.25, "Ti2": 1.34, "Si1": -1.01, "Si2": -0.79}, "mean_basin_volumes_Å3": {"Ti": 10.3, "Si": 17.5}}, "structure": {"cell": {"a": 6.894, "b": 7.053, "c": 12.04}, "sites": [["Ti", "8f", 0.25, 0.25, 0.25], ["Ti", "8h", 0, 0.2211, 0], ["Si", "8i", 0, 0, 0.187], ["Si", "16n", 0.1952, 0, 0.4037]], "relaxed_in": "r²SCAN", "starting_structure": "a calculated one from the Alexandria database"}, "ground_state": {"method": "r²SCAN", "program": "our DFT code", "energy_above_hull_meV_per_atom": 98, "magnetic_order": "none"}, "run_times": {"this_property": ["Our DFT code, r²SCAN single point with Bader charges (10 atoms, 600 k-points): 28 s on 4 vCPUs (AMD EPYC)."]}}